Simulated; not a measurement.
{"formula": "NiRhAl2", "space_group": "Pmma", "property": "electric field gradients and quadrupole couplings", "method": {"name": "r²SCAN", "program": "our DFT code", "known_error": "In our tests on 74 crystals, 83 quadrupole couplings of various elements lay typically 10% from the measured ones, and within 25% four times in five, though small ones can be far off."}, "notes": ["The gradients are for atoms at rest. Vzz is the tensor's principal value of largest size. A coupling is the size of eQVzz/h, for the isotope's tabulated quadrupole moment Q (Stone, IAEA, INDC(NDS)-0833, 2021). A site's number counts its element's sites in the structure's order.", "The gradient at Ni is less sure than the known error says. In our repeats of gradients over 0.3 × 10²¹ V/m² that passed our other checks, our DFT code's and VASP's sizes differed by over a quarter at 17 of 48 sites of Ni and 12 of 44 of Ir, against 4% of all others."], "caution": "Some of these results are doubtful; see the notes after them.", "structure": {"cell": {"a": 4.154, "b": 2.909, "c": 8.309}, "sites": [["Ni", "2e", 0.25, 0, 0.126], ["Rh", "2e", 0.25, 0, 0.628], ["Al", "2f", 0.25, 0.5, 0.3687], ["Al", "2f", 0.25, 0.5, 0.8832]], "relaxed_in": "r²SCAN", "starting_structure": "a calculated one from the Alexandria database"}, "values": {"sites": {"Ni": {"Vzz_1e21_V_per_m2": 0.71, "asymmetry": 0.77, "isotope": "61Ni", "quadrupole_coupling_size_MHz": 2.79, "highest_NQR_line_MHz": 1.52}, "Rh": {"Vzz_1e21_V_per_m2": 1.27, "asymmetry": 0.57}, "Al1": {"Vzz_1e21_V_per_m2": -0.64, "asymmetry": 0.79, "Vzz_axis": "along a", "isotope": "27Al", "quadrupole_coupling_size_MHz": 2.27, "highest_NQR_line_MHz": 0.621}, "Al2": {"Vzz_1e21_V_per_m2": -0.81, "asymmetry": 0.26, "Vzz_axis": "along c", "isotope": "27Al", "quadrupole_coupling_size_MHz": 2.87, "highest_NQR_line_MHz": 0.851}}}, "ground_state": {"method": "r²SCAN", "program": "our DFT code", "energy_above_hull_meV_per_atom": 27, "magnetic_order": "none"}, "notes_on_the_results": {"notes": ["By Löwdin's projections, Al1's p orbital along the axis of Vzz holds 0.75 electrons, and the two across it 0.74 each on average; Al2's p orbital along the axis of Vzz holds 0.82 electrons, and the two across it 0.79 each on average. These counts move charge from anions to cations, so they compare only between sites with like neighbours, and to about 0.03 electron. In our tests an imbalance of under 0.2 electron followed the gradient poorly.", "At Ni and Rh, a coarser mesh of k-points may change the gradient by up to a quarter, or by 0.04 × 10²¹ V/m² where it is small."]}, "run_times": {"this_property": ["Our DFT code, r²SCAN single point with electric field gradients, 2 runs (8 atoms): 17 s (1,872 k-points) and 30 s (3,724 k-points) on 16 vCPUs (Intel Xeon).", "Our DFT code, r²SCAN single point (8 atoms, 864 k-points): 44 s on 4 vCPUs (Intel Xeon).", "Together these used 15 vCPU-minutes."]}}